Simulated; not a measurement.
{"formula": "MnBr2", "space_group": "P-3m1", "property": "relaxed structure and ground state", "method": {"name": "LDA", "program": "dft", "in_general": "The crystal is relaxed with density functional theory in a plane-wave PAW code, using LDA, the local density approximation, with spin. DFT starts from a learned potential's guess (PET-MAD or PET-OMat) where that lies near the starting structure, and from the starting structure too where the guess goes far. A few collinear magnetic orders are tried wherever a moment survives, and the relaxation keeps the starting symmetry unless such an order lowers it. All this is at 0 K, for perfectly ordered crystals, without zero-point energy, spin–orbit coupling, a Hubbard U or long-range dispersion forces.", "caveats": ["Its PAW files were made for PBE, and in tests two programs' LDA formation energies typically differed by 0.01 eV per atom, and by 0.02 in oxides."]}, "caution": "Some of these results are doubtful; see the notes after them.", "structure": {"cell": {"a": 3.718, "c": 6.051}, "sites": [["Mn", "1a", 0, 0, 0], ["Br", "2d", "1/3", "2/3", 0.2454]], "relaxed_in": "LDA", "starting_structure": "a calculated one from the Materials Project", "before_relaxation": {"space_group": "P-3m1", "cell": {"a": 3.871, "c": 6.483}, "sites": [["Mn", "1a", 0, 0, 0], ["Br", "2d", "1/3", "2/3", 0.2321]]}}, "values": {"volume_Å3_per_atom": 24.15, "density_g_per_cm3": 4.92, "formation_energy_eV_per_atom": -0.517, "band_gap_eV": 1.37, "least_direct_gap_eV": 1.4, "magnetic_order": "antiferromagnetic", "net_spin_moment_μB_per_formula_unit": 0.0, "largest_atomic_spin_moment_μB": 4.22}, "notes_on_the_results": {"notes": ["Relaxed MnBr₂: space group P-3m1, 3 atoms in the primitive cell, 24.15 Å³ per atom, 4.92 g/cm³", "Neighbours: Mn has 6 Br at 2.61 Å [MnBr₆ octahedron]. Br has 3 Mn at 2.61 Å. The shortest Mn–Mn distance is 3.72 Å.", "The strongest bonds, judged by their lengths, form layers, and the shortest contact between those is Br–Br at 3.76 Å.", "DFT ends in this structure both from the starting structure and from a learned potential's guess.", "Formation energy: −0.517 eV per atom, from α-Mn (space group I-43m) and solid Br₂ (space group Cmce).", "Magnetism: antiferromagnetic, with no net moment. Spins are opposed in 2/3 of the Mn–Mn pairs at 3.72 Å. The moments within atomic spheres, whose radii are about 0.4 of each atom's shortest bond and so grow with it, are Mn ±4.22, Br ±0.04 μB.", "This is the lowest state found from six collinear starts. On the structure relaxed from parallel spins, rougher runs with fewer k-points give the states these energies in meV per Mn, by the share of Mn–Mn pairs that are opposed: this order (2/3 at 3.74 Å, all at 6.07 Å and 1/3 at 6.48 Å), −41; 2/3 at 3.74 Å, none at 6.07 Å and 1/3 at 6.48 Å, −40; 2/3 at 3.74 Å, none at 6.07 Å and 2/3 at 6.48 Å, −38; 2/3 at 3.74 Å, all at 6.07 Å and 2/3 at 6.48 Å, −36; parallel, 0. With each relaxed and with the full k-points, this state lies 44 meV per Mn below parallel spins. The list leaves out further states, from −8.0 up.", "By our own fit to the orders' energies, the Mn–Mn pairs at 3.74 Å favour opposed spins, yet this order has 1/3 of them parallel. So a non-collinear order, which this search leaves out, is likely to be lower.", "This order strains the crystal by up to 0.3% and shifts atoms by up to 0.04 Å, which is averaged out in the structure above. Before that averaging, Mn has 6 Br (2 at 2.59, 2 at 2.60 and 2 at 2.63 Å).", "Band gap (LDA): 1.37 eV, indirect. The least direct gap is 1.40 eV. That is in the zone of the magnetic cell, which is 4 times as large as the crystal's primitive cell and folds its bands."]}, "run_times": {"this_calculation": ["LDA single point, 11 runs (spin-polarised): from 3 s (3 atoms, 144 k-points) to 7 s (3 atoms, 600 k-points) on 4 vCPUs, summing to 53 s.", "LDA relaxation, 7 runs (spin-polarised): from 5 s (3 atoms, 288 k-points, 2 steps) to 9 s (12 atoms, 30 k-points, 7 steps) on 4 vCPUs, summing to 43 s.", "LDA relaxation, 2 runs (spin-polarised, 2 steps): 6 s (12 atoms, 216 k-points) and 6 s (6 atoms, 432 k-points) on 16 vCPUs (AMD EPYC).", "LDA single point with band energies, 3 runs (12 atoms, 216 k-points, spin-polarised): from 8 s (bands at 37 k-points) to 10 s (bands at 78 k-points) on 16 vCPUs (AMD EPYC), summing to 26 s.", "Together these used 17 vCPU-minutes."]}}